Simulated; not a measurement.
{"formula": "KCe(CO3)(PO4)", "space_group": "P2_1", "property": "relaxed structure and formation energy", "method": {"name": "r²SCAN", "program": "dft", "known_error": "On oxides and halides in our tests, it missed measured formation enthalpies by 0.07 eV per atom and volumes by 1% on average. Its competing phases and elements may have used any of our builds. Put on one zero, their energies agreed within 0.13 meV per atom in nine of ten, but about one magnetic run in fifty ended in another state."}, "notes": ["The hull is built from a list of measured and predicted phases of these elements, in the same method. Most of those were relaxed by a learned potential and then loosely by DFT, which in a few left the potential's cell as it was.", "A label such as O1 counts that element's sites, in the structure's order.", "The gap in r²SCAN is typically 20 to 30% too narrow, by our tests."], "caution": "Some of these results are doubtful; see the notes after them.", "values": {"formation_energy_eV_per_atom": -2.518, "energy_above_hull_meV_per_atom": 24, "cohesive_energy_eV_per_atom": 5.76, "band_gap_eV": 1.39, "gap_is_direct": false, "least_direct_gap_eV": 1.46, "density_g_per_cm3": 3.51, "volume_Å3_per_atom": 14.38, "magnetic_order": "none", "dimensions_of_bonding": 3, "is_polar": true, "nearest_neighbours_Å": {"C–O": 1.24, "P–O": 1.53, "Ce–O": 2.24, "K–O": 2.63}, "neighbours": {"K": "9 O at 2.63 to 3.41 Å [1 more O at 3.62 Å]", "Ce": "8 O at 2.24 to 2.60 Å [CeO₈ hexagonal bipyramid]", "C": "3 O (1 at 1.24 and 2 at 1.31 Å)", "P": "4 O (1 at 1.53 and 3 at 1.54 Å)", "O1": "1 P at 1.54 Å and 2 Ce at 2.41 and 2.56 Å", "O2": "1 C at 1.31 Å, 1 Ce at 2.29 Å and 1 K at 2.76 Å", "O3": "1 P at 1.54 Å, 1 Ce at 2.25 Å and 2 K at 2.78 and 3.40 Å", "O4 and O5": "1 P at 1.53 to 1.54 Å, 1 Ce at 2.24 to 2.36 Å and 1 K at 3.01 to 3.08 Å", "O6": "1 C at 1.31 Å, 2 Ce at 2.52 and 2.60 Å and 1 K at 3.11 Å", "O7": "1 C at 1.24 Å and 2 K at 2.63 and 2.76 Å"}, "shortest_distances_of_other_pairs_Å": {"Ce–C": 2.87, "K–C": 3.14, "K–P": 3.5}, "lowest_mixture_of_other_formulas": [{"formula": "K2Ce(PO4)2", "space_group": "P2_1/c", "share_of_atoms": 0.591, "formation_energy_eV_per_atom": -2.812, "structure_is_from": "the Materials Project"}, {"formula": "Ce(CO3)2", "space_group": "I-42d", "share_of_atoms": 0.409, "formation_energy_eV_per_atom": -2.151, "structure_is_from": "Alexandria"}], "energy_above_that_mixture_meV_per_atom": 24}, "structure": {"cell": {"a": 4.404, "b": 6.966, "c": 10.318, "beta": 88.51}, "sites": [["K", "2a", 0.1502, 0, 0.1465], ["Ce", "2a", 0.2343, 0.9637, 0.6632], ["C", "2a", 0.5673, 0.9421, 0.898], ["P", "2a", 0.3586, 0.4644, 0.5882], ["O", "2a", 0.24, 0.4701, 0.4488], ["O", "2a", 0.278, 0.9772, 0.8835], ["O", "2a", 0.2625, 0.6414, 0.6688], ["O", "2a", 0.2564, 0.2854, 0.6651], ["O", "2a", 0.2964, 0.9627, 0.4355], ["O", "2a", 0.284, 0.4262, 0.2135], ["O", "2a", 0.3228, 0.4211, 0.994]], "relaxed_in": "r²SCAN", "before_relaxation": {"source": "a calculated one from the Alexandria database", "space_group": "P2_1", "cell": {"a": 4.985, "b": 7.031, "c": 10.166, "beta": 96.93}, "sites": [["K", "2a", 0.075, 0, 0.1452], ["Ce", "2a", 0.2711, 0.9215, 0.6572], ["C", "2a", 0.4688, 0.8958, 0.9229], ["P", "2a", 0.3302, 0.4202, 0.5742], ["O", "2a", 0.1808, 0.4176, 0.4301], ["O", "2a", 0.2059, 0.9046, 0.8795], ["O", "2a", 0.2526, 0.5987, 0.6501], ["O", "2a", 0.2629, 0.2417, 0.6528], ["O", "2a", 0.3633, 0.9241, 0.4421], ["O", "2a", 0.3789, 0.3822, 0.1748], ["O", "2a", 0.4416, 0.4017, 0.9571]]}}, "notes_on_the_results": {"notes": ["DFT reaches this structure both by itself and after a learned potential has taken the relaxation's first steps. No distortion of lower symmetry was looked for, except any that an order of spins or orbitals brings, so the crystal may be unstable against one.", "The crystal's relaxation moved far from the starting structure.", "Through its 8 O, Ce shares edges with 2 Ce, 1 C and 1 P, and corners with 1 C and 3 P. Through its 3 O, C shares an edge with 1 Ce, and a corner with 1 Ce. Through its 4 O, P shares an edge with 1 Ce, and corners with 3 Ce. That count leaves out K.", "The formation energy is relative to bcc K, fcc Ce, graphite, black P (measured enthalpies usually start from red P or else from white P, which lies higher) and O₂ molecules.", "No moments survive from a start with parallel spins.", "The band gap is indirect, from the zone-boundary point k = (0.5, 0, 0) to the zone-boundary point k = (0, 0, 0.5). The least direct gap lies at the zone-boundary point k = (0.5, 0, 0). Here k is in the reciprocal axes of the conventional cell."]}, "run_times": {"relaxation_and_ground_state": ["The learned potential PET-MAD, first guess at the structure, which DFT may not use (22 atoms): 20 s on 4 vCPUs (AMD EPYC).", "r²SCAN single point, 2 runs (22 atoms, 30 k-points, spin-polarised): 42 to 60 s each on 4 vCPUs (Intel Xeon).", "r²SCAN single point (22 atoms, 120 k-points): 14 s on 16 vCPUs (AMD EPYC).", "r²SCAN relaxation, 3 runs (22 atoms): from 12 s (24 k-points, 2 steps) to 22 s (16 k-points, 11 steps) on 16 vCPUs (Intel Xeon), summing to 52 s.", "r²SCAN single point with band energies (22 atoms, 30 k-points, bands at 75 k-points): 28 s on 16 vCPUs (Intel Xeon).", "r²SCAN single point with band energies (22 atoms, 30 k-points, bands at 16 k-points): 42 s on 4 vCPUs (Intel Xeon).", "Together these used 36 vCPU-minutes."]}}